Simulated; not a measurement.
{"formula": "B0.969In0.031P", "space_group": "F-43m", "property": "random alloy", "of": {"alloy": "B1-xInxP", "x": 0.031}, "method": {"name": "r²SCAN on a special quasirandom cell of 130 atoms, at 0 K and without the entropy of mixing; the gap is HSE06's without spin–orbit coupling, self-consistent on one k-point, plus what a dense mesh adds in the end members, and with degenerate band edges averaged", "program": "The DFT code, and icet 4.0 for the arrangement", "known_error": "In our tests on 14 alloys of tetrahedral semiconductors, the gap (with spin–orbit coupling, where that was calculated) was on average 0.2 eV narrower than the measured one (mostly at low temperature)."}, "notes": ["In our tests two codes' mixing energies differed by up to 1.3 meV per atom, which here would be 0.09 eV in the interaction parameter.", "The cell holds only 2 In atoms, so it is a rough stand-in for a random alloy, above all for the bowing.", "The distances are means over each shared site's 4 nearest atoms.", "Our list of phases has no other structure of this formula, so none was compared.", "Coordinates of k are in the reciprocal axes of the conventional cell."], "values": {"band_gap_eV": 1.89, "band_gap_with_spin_orbit_eV": 1.88, "gap_type": "indirect", "valence_top_at": "Γ", "conduction_bottom_at": "near k = (0.83, 0, 0)", "bowing_at_this_x_eV": 2.9, "end_members_gaps_in_this_structure_eV": {"BP": 1.96, "InP": 1.35}, "mixing_energy_meV_per_atom": 58.8, "interaction_parameter_eV_per_shared_site": 3.946, "formation_energy_eV_per_atom": -0.422, "density_g_per_cm3": 3.11, "volume_Å3_per_atom": 12.01, "volume_above_vegards_law_percent": 0.1, "mean_nearest_neighbour_distances_Å": {"B–P": 1.97, "In–P": 2.34}}, "structure": {"cell": {"a": 4.58}, "sites": [[{"B": 0.969, "In": 0.031}, "4a", 0, 0, 0], ["P", "4c", 0.25, 0.25, 0.25]], "relaxed_in": "r²SCAN", "starting_structure": "one between the relaxed BP and InP, both begun in the structure of BP, which is a measured one from the Crystallography Open Database"}, "ground_state": {"method": "r²SCAN", "program": "dft", "energy_above_hull_meV_per_atom": 59}, "notes_on_the_results": {"notes": ["The bowing is of the gap from Γ to near k = (0.83, 0, 0), which is 1.96 eV in BP and 2.48 in InP.", "The structure is the supercell's average, in BP's symmetry, and the atoms lie up to 0.37 Å from its sites. A learned potential took the relaxation's first steps, and DFT finished it.", "The formation energy is relative to α-rhombohedral B, tetragonal In and black P (measured enthalpies start from red P or else from white P, which lies higher)."]}, "run_times": {"this_property": ["r²SCAN single point, 6 runs (2 atoms): from 1 s (12×12×12 k-mesh) to 8 s (520 k-points) on 4 vCPUs, summing to 18 s.", "r²SCAN relaxation, 2 runs (2 atoms): 2 s (7×7×7 k-mesh, 4 steps) and 2 s (6×6×6 k-mesh, 3 steps) on 4 vCPUs.", "r²SCAN relaxation (130 atoms, 2×2×2 k-mesh, 5 steps): 2.7 min on 16 vCPUs (AMD EPYC).", "r²SCAN single point with band energies, 6 runs (2 atoms): from 1 s (7×7×7 k-mesh, bands at 97 k-points) to 4 s (65 k-points, bands at 4 k-points) on 4 vCPUs, summing to 12 s.", "r²SCAN single point with band energies (130 atoms, 1 k-point, bands at 16 k-points): 1.9 min on 16 vCPUs (AMD EPYC).", "The learned potential PET-MAD, first guess at the structure, which DFT may not use (2 atoms): 10 s on 4 vCPUs (Intel Xeon).", "The learned potential PET-MAD, relaxations of the shaken end members, with the choice of their supercell (130 atoms): 49 s on 4 vCPUs (Intel Xeon).", "HSE06 single point with band energies, 4 runs (2 atoms, bands at 4 k-points): from 6 s (9×9×9 k-mesh) to 18 s (65 k-points) on 16 vCPUs, summing to 44 s.", "icet and the learned potential PET-MAD, search for a special quasirandom structure, and its relaxation to start DFT from (130 atoms): 46 s on 4 vCPUs (AMD EPYC).", "r²SCAN+SOC single point with band energies, 2 runs (2 atoms, 65 k-points, bands at 4 k-points): 6 to 13 s each on 4 vCPUs (AMD EPYC).", "HSE06 single point with unfolded bands (130 atoms, 1 k-point, bands at 3 k-points): 4.8 min on 16 vCPUs (AMD EPYC).", "Together these used 2.9 vCPU-hours.", "Its runs, timed or not, include those on its pure end members."]}}